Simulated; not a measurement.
{"formula": "Mg2Ru5GaB2", "space_group": "Pmc2_1", "property": "Bader charges", "method": {"name": "r²SCAN, with Bader's analysis of the density", "program": "our DFT code", "known_error": "In our tests on over 100 crystals, our DFT code's and VASP's mean charges of an element differed by 0.01 e in the median, and by about 0.3 e at most, in perchlorates, where our DFT code's match a calculation with all the electrons."}, "notes": ["Sites are numbered by element in the order of the structure's list, and are given only where an element's atoms differ by 0.05 e or more.", "A Bader charge is not an oxidation state: in a salt it's usually smaller, and in an alloy it also counts how the atoms share the space.", "Our own script averages the atoms' charges, and gives any maximum of the density on a bond between two like atoms of a non-metal or metalloid to those atoms.", "Electrons between the atoms, as in an electride, count as an atom's unless the density has a maximum there."], "caution": "The crystal's structure or ground state is in some doubt; see the notes after the results.", "values": {"mean_charges_e": {"Mg": 1.62, "Ru": -0.59, "Ga": 0.24, "B": -0.27}, "charges_of_unlike_sites_e": {"Ru1": -0.6, "Ru2": -0.59, "Ru3": -0.52, "Ru4": -0.67, "Ru5": -0.57}, "mean_basin_volumes_Å3": {"Mg": 5.2, "Ru": 18.0, "Ga": 12.2, "B": 7.8}}, "structure": {"cell": {"a": 2.926, "b": 9.413, "c": 9.297}, "sites": [["Mg", "2a", 0, 0.083, 0], ["Mg", "2a", 0, 0.4167, 0.3733], ["Ru", "2b", 0.5, 0.0194, 0.7492], ["Ru", "2b", 0.5, 0.1779, 0.4927], ["Ru", "2b", 0.5, 0.246, 0.1925], ["Ru", "2b", 0.5, 0.3361, 0.9196], ["Ru", "2b", 0.5, 0.4545, 0.6323], ["Ga", "2a", 0, 0.2427, 0.7139], ["B", "2a", 0, 0.1323, 0.3339], ["B", "2a", 0, 0.3867, 0.0841]], "relaxed_in": "r²SCAN", "starting_structure": "a calculated one from the Alexandria database"}, "ground_state": {"method": "r²SCAN", "program": "our DFT code", "energy_above_hull_meV_per_atom": 54, "magnetic_order": "antiferromagnetic", "kind_of_order_is_decided_in_this_method": false}, "notes_on_the_results": {"notes": ["The remaining notes are on the crystal's structure and ground state.", "The crystal's relaxation began in space group P4/mbm with 20 atoms in the primitive cell, and didn't keep that symmetry.", "The magnetic order is undecided, since the lowest states are too close to rank with confidence. DFT often gives a metal weak moments that the real one lacks, so this one's may not be real.", "The ground state leaves out spin–orbit coupling, which is strong on Ru, and can change or remove the moments, and with them the order and any gap."]}, "run_times": {"this_property": ["Our DFT code, r²SCAN single point with Bader charges (20 atoms, 360 k-points, spin-polarised): 4.2 min on 16 vCPUs (Intel Xeon)."]}}